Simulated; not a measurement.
{"formula": "BaNp2F8", "space_group": "C2/m", "property": "relaxed structure and formation energy", "method": {"name": "r²SCAN", "program": "dft", "known_error": "On compounds of Pa to Cm in our tests, with or without rVV10, it missed over 50 measured formation enthalpies by 0.07 to 0.08 eV per atom and 147 volumes by 2.2% on average."}, "notes": ["A learned potential took the relaxation's first steps, and DFT finished it. No distortion of lower symmetry was looked for, except any that an order of spins or orbitals brings, so the crystal may be unstable against one.", "The values with spin–orbit coupling rest on a further run, with no atom moved and the spins started along c. All the others leave it out. With Pa to Cm we haven't tested the coupling's effect on the formation energy against measurement, and it can differ much between functionals and between programs.", "The hull is built from a list of measured and predicted phases of these elements, in the same method. Most of those were relaxed by a learned potential and then loosely by DFT, which in a few left the potential's cell as it was.", "In our tests the cohesive energies of Th to Cm missed by up to 1 eV per atom.", "A label such as F1 counts that element's sites, in the structure's order.", "The formation energy is relative to bcc Ba, α-Np and F₂ molecules.", "Our list of phases has no other structure of this formula, so none was compared.", "A partly filled 5f shell has several states in r²SCAN, and a calculation can end in one that is up to 0.1 eV per atom above the lowest, with another gap and another ranking of the magnetic orders.", "The moments on neptunium are the spins alone, without the orbital moment, which opposes the spin and is usually as large or larger. The real moments on neptunium, and their order, may be quite different, or they may vanish.", "Neptunium has no stable isotope, so this crystal is radioactive.", "Its gap is called direct or indirect in the zone of the magnetic cell, which is twice as large as the crystal's primitive cell and folds its bands. r²SCAN puts the filled 5f levels of neptunium too high and the empty ones too low, so the real gap may be much wider than r²SCAN's, as it was by 1.5 to 2 eV in our tests of three dioxides.", "With spin–orbit coupling a gap in r²SCAN is usually too narrow, so it needn't be nearer the real one than the gap without.", "r²SCAN can choose the wrong magnetic order, or give one to a crystal that really has none."], "structure": {"cell": {"a": 7.285, "b": 10.971, "c": 4.408, "beta": 101.57}, "sites": [["Ba", "2a", 0, 0, 0], ["Np", "4h", 0, 0.3236, 0.5], ["F", "4g", 0, 0.2449, 0], ["F", "4i", 0.3764, 0, 0.2078], ["F", "8j", 0.187, 0.1373, 0.5722]], "relaxed_in": "r²SCAN", "before_relaxation": {"source": "a calculated one from the Alexandria database", "space_group": "C2/m", "cell": {"a": 7.326, "b": 11.016, "c": 4.466, "beta": 100.74}, "sites": [["Ba", "2a", 0, 0, 0], ["Np", "4h", 0, 0.324, 0.5], ["F", "4g", 0, 0.2482, 0], ["F", "4i", 0.3781, 0, 0.213], ["F", "8j", 0.1868, 0.1381, 0.5723]]}}, "values": {"formation_energy_eV_per_atom": -4.178, "energy_above_hull_meV_per_atom": 31, "cohesive_energy_eV_per_atom": 5.79, "band_gap_eV": 2.05, "gap_is_direct": false, "least_direct_gap_eV": 2.06, "density_g_per_cm3": 7.35, "volume_Å3_per_atom": 15.69, "magnetic_order": "antiferromagnetic", "kind_of_order_is_decided_in_this_method": true, "net_moment_μB_per_formula_unit": 0.0, "formation_energy_with_spin_orbit_eV_per_atom": -4.128, "band_gap_with_spin_orbit_eV": 1.86, "dimensions_of_bonding": 3, "is_polar": false, "nearest_neighbours_Å": {"Np–F": 2.37, "Ba–F": 2.69}, "neighbours": {"Ba": "12 F at 2.69 to 3.02 Å [BaF₁₂ cuboctahedron]", "Np": "8 F (2 at 2.37, 4 at 2.40 and 2 at 2.44 Å)", "F1": "2 Np at 2.37 Å (137° apart) and 1 Ba at 2.69 Å", "F2": "2 Np at 2.40 Å (108° apart) and 1 Ba at 2.71 Å", "F3": "2 Np at 2.40 and 2.44 Å (111° apart) and 2 Ba at 2.95 and 3.02 Å"}, "shortest_distances_of_other_pairs_Å": {"Np–Np": 3.87}, "lowest_mixture_of_other_formulas": [{"formula": "NpF3", "space_group": "P6_3cm", "share_of_atoms": 0.727, "formation_energy_eV_per_atom": -4.219, "structure_is_by_analogy": true}, {"formula": "BaF2", "space_group": "Fm-3m", "share_of_atoms": 0.273, "formation_energy_eV_per_atom": -4.183, "structure_is_from": "the Materials Project"}], "energy_above_that_mixture_meV_per_atom": 31}, "notes_on_the_results": {"notes": ["Through its 12 F, Ba shares faces with 2 Ba and 4 Np, edges with 4 Np, and corners with 4 Np. Through its 8 F, Np shares faces with 2 Ba, edges with 2 Ba and 3 Np, and corners with 2 Ba and 2 Np."]}, "run_times": {"relaxation_and_ground_state": ["The learned potential PET-OMat, first guess at the structure, which DFT may not use (11 atoms): 8 s on 4 vCPUs (Intel Xeon).", "r²SCAN single point, 13 runs (spin-polarised): from 30 s (11 atoms, 36 k-points, light settings) to 64 s (11 atoms, 75 k-points) on 4 vCPUs (Intel Xeon), summing to 9.5 min.", "r²SCAN single point, 7 runs (spin-polarised): from 10 s (22 atoms, 24 k-points, light settings) to 2.2 min (22 atoms, 120 k-points) on 16 vCPUs (Intel Xeon), summing to 5.0 min.", "r²SCAN relaxation (11 atoms, 75 k-points, spin-polarised, 7 steps): 77 s on 16 vCPUs (Intel Xeon).", "r²SCAN single point with band energies, 3 runs (22 atoms, spin-polarised): from 27 s (18 k-points, bands at 12 k-points) to 2.5 min (120 k-points, bands at 69 k-points) on 16 vCPUs, summing to 4.1 min.", "r²SCAN+SOC single point with band energies, 2 runs (22 atoms, 18 k-points): 5.7 min (bands at 12 k-points) and 29 min (with a search for the band edges over many further k-points) on 16 vCPUs (Intel Xeon).", "Together these used 13 vCPU-hours."]}}